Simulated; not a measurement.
{"material": "amorphous B₀.₉Ga₀.₁O₁.₅ on GaN", "family": "amorphous insulators on GaN and silicon carbide", "design": {"channel": "GaN", "host": "B", "guest": "Ga", "share": 0.1, "nitrogen": 0}, "what": "one periodic stack of amorphous B₀.₉Ga₀.₁O₁.₅ and GaN(0001), with two interfaces", "formula": "Ga125B49H18N120O90", "method": "Quenched from the melt with the learned potential PET-MAD, and partly relaxed in r²SCAN with the channel's inner planes held. The barriers use this stack's line-up, HSE06 edges for the channel, and dielectric-dependent PBE0 edges for the vibrating glass. The channel is two mirrored halves, whose backs are capped with hydrogen and face each other across a gap.", "check_against_measurements": {"summary": "Barriers for holes were compared with 18 photoemission values from three groups, mostly of simple oxides on GaN. A change of insulator within one group's values was 0.63 eV off, against 1.03 eV for predicting no change, but among the metal oxides alone it was hardly better than predicting no change. Barriers for electrons failed the same check (1.6 eV off, no better than no change), and oxynitrides, the interface's own dipole and the other properties are unchecked.", "properties": {"barrier for holes": {"bar": "missed, with an error in a change of 0.63 eV, where 0.5 was allowed and predicting no change gives 1.03", "least_change_taken_as_resolved": "0.65 eV"}}, "failed": {"barrier for electrons": "an error in a change of 1.63 eV, against a bar of 0.50 and 1.60 for predicting no change"}}, "known_limit": "Against 12 measured cases on GaN and SiC, ten of this method's conduction edges were within about 0.8 eV, as often high as low. MgO's was about 3 eV too low, and that of an oxide of Al and Ti 1.5 eV too high. So a change in the barrier for electrons between insulators was no better than predicting none.", "caveats": ["By our own rule, a cell is partly crystallised if its cations' strongest Bragg peak is over half a perfect crystal's. Glassy ones have 0.15 to 0.4 of it, and some lie between.", "The hybrid's gaps of these glasses can miss those of real films by about 2 eV either way. Silica's is 9.9 eV against a measured 8.9 (Afanas'ev and Stesmans, 2000), and MgO's barriers on GaN are 2.3 eV for holes and 0.1 for electrons, against a measured 1.2 and 2.8 (Supardan and colleagues, 2019)."], "quench_ps": 13.8, "partly_crystallised": false, "strongest_bragg_peak_of_the_cations": 0.141, "barriers_ev": {"electrons": 3.587, "holes": 2.714}, "r2scan_gap_at_one_k_point_ev": 2.179, "largest_force_left_ev_angstrom": 0.177, "structure_from_learned_potential": {"lattice_angstrom": [[9.567, 5.524, 0.0], [-9.567, 5.524, 0.0], [0.0, 0.0, 47.203]], "sites_fractional": [["Ga", 0.999, 0.4978, 0.5949], ["Ga", 0.1701, 0.8291, 0.5947], ["Ga", 0.0062, 0.0, 0.5942], ["Ga", 0.1659, 0.329, 0.5951], ["Ga", 0.3353, 0.6672, 0.5925], ["Ga", 0.3354, 0.1621, 0.5927], ["Ga", 0.5102, 0.4998, 0.5933], ["Ga", 0.6681, 0.8444, 0.5923], ["Ga", 0.5002, 0.9969, 0.5948], ["Ga", 0.67, 0.3325, 0.5949], ["Ga", 0.8352, 0.6715, 0.595], ["Ga", 0.8359, 0.1626, 0.5939], ["N", 0.1655, 0.6603, 0.5802], ["N", 0.3338, 0.9957, 0.5795], ["N", 0.172, 0.1675, 0.5801], ["N", 0.3382, 0.4976, 0.5837], ["N", 0.4976, 0.8327, 0.5788], ["N", 0.5031, 0.3335, 0.5807], ["N", 0.6664, 0.6722, 0.5815], ["N", 0.8416, 0.0011, 0.5791], ["N", 0.6688, 0.1645, 0.5819], ["N", 0.8323, 0.5026, 0.5815], ["N", 0.0048, 0.8329, 0.5816], ["N", 0.0003, 0.3319, 0.5807], ["Ga", 0.1658, 0.6658, 0.5393], ["Ga", 0.3332, 0.9988, 0.5391], ["Ga", 0.167, 0.1665, 0.5393], ["Ga", 0.3334, 0.4991, 0.5398], ["Ga", 0.4996, 0.834, 0.5385], ["Ga", 0.5003, 0.3329, 0.5392], ["Ga", 0.667, 0.6679, 0.5394], ["Ga", 0.8351, 0.0008, 0.5387], ["Ga", 0.6667, 0.1659, 0.5399], ["Ga", 0.8333, 0.5004, 0.5399], ["Ga", 0.0013, 0.8338, 0.5399], ["Ga", 0.9998, 0.3333, 0.5396], ["N", 0.0, 0.5, 0.5258], ["N", 0.1667, 0.8333, 0.5258], ["N", 0.0, 0.0, 0.5258], ["N", 0.1667, 0.3333, 0.5258], ["N", 0.3333, 0.6667, 0.5258], ["N", 0.3333, 0.1667, 0.5258], ["N", 0.5, 0.5, 0.5258], ["N", 0.6667, 0.8333, 0.5258], ["N", 0.5, 0.0, 0.5258], ["N", 0.6667, 0.3333, 0.5258], ["N", 0.8333, 0.6667, 0.5258], ["N", 0.8333, 0.1667, 0.5258], ["Ga", 0.0, 0.5, 0.4844], ["Ga", 0.1667, 0.8333, 0.4844], ["Ga", 0.0, 0.0, 0.4844], ["Ga", 0.1667, 0.3333, 0.4844], ["Ga", 0.3333, 0.6667, 0.4844], ["Ga", 0.3333, 0.1667, 0.4844], ["Ga", 0.5, 0.5, 0.4844], ["Ga", 0.6667, 0.8333, 0.4844], ["Ga", 0.5, 0.0, 0.4844], ["Ga", 0.6667, 0.3333, 0.4844], ["Ga", 0.8333, 0.6667, 0.4844], ["Ga", 0.8333, 0.1667, 0.4844], ["N", 0.1667, 0.6667, 0.4708], ["N", 0.3333, 1.0, 0.4708], ["N", 0.1667, 0.1667, 0.4708], ["N", 0.3333, 0.5, 0.4708], ["N", 0.5, 0.8333, 0.4708], ["N", 0.5, 0.3333, 0.4708], ["N", 0.6667, 0.6667, 0.4708], ["N", 0.8333, 1.0, 0.4708], ["N", 0.6667, 0.1667, 0.4708], ["N", 0.8333, 0.5, 0.4708], ["N", 0.0, 0.8333, 0.4708], ["N", 1.0, 0.3333, 0.4708], ["Ga", 0.1667, 0.6667, 0.4293], ["Ga", 0.3333, 1.0, 0.4293], ["Ga", 0.1667, 0.1667, 0.4293], ["Ga", 0.3333, 0.5, 0.4293], ["Ga", 0.5, 0.8333, 0.4293], ["Ga", 0.5, 0.3333, 0.4293], ["Ga", 0.6667, 0.6667, 0.4293], ["Ga", 0.8333, 1.0, 0.4293], ["Ga", 0.6667, 0.1667, 0.4293], ["Ga", 0.8333, 0.5, 0.4293], ["Ga", 0.0, 0.8333, 0.4293], ["Ga", 1.0, 0.3333, 0.4293], ["N", 0.0, 0.5, 0.4158], ["N", 0.1667, 0.8333, 0.4158], ["N", 0.0, 0.0, 0.4158], ["N", 0.1667, 0.3333, 0.4158], ["N", 0.3333, 0.6667, 0.4158], ["N", 0.3333, 0.1667, 0.4158], ["N", 0.5, 0.5, 0.4158], ["N", 0.6667, 0.8333, 0.4158], ["N", 0.5, 0.0, 0.4158], ["N", 0.6667, 0.3333, 0.4158], ["N", 0.8333, 0.6667, 0.4158], ["N", 0.8333, 0.1667, 0.4158], ["Ga", 0.0, 0.5, 0.3743], ["Ga", 0.1667, 0.8333, 0.3743], ["Ga", 0.0, 0.0, 0.3743], ["Ga", 0.1667, 0.3333, 0.3743], ["Ga", 0.3333, 0.6667, 0.3743], ["Ga", 0.3333, 0.1667, 0.3743], ["Ga", 0.5, 0.5, 0.3743], ["Ga", 0.6667, 0.8333, 0.3743], ["Ga", 0.5, 0.0, 0.3743], ["Ga", 0.6667, 0.3333, 0.3743], ["Ga", 0.8333, 0.6667, 0.3743], ["Ga", 0.8333, 0.1667, 0.3743], ["N", 0.1667, 0.6667, 0.3608], ["N", 0.3333, 1.0, 0.3608], ["N", 0.1667, 0.1667, 0.3608], ["N", 0.3333, 0.5, 0.3608], ["N", 0.5, 0.8333, 0.3608], ["N", 0.5, 0.3333, 0.3608], ["N", 0.6667, 0.6667, 0.3608], ["N", 0.8333, 1.0, 0.3608], ["N", 0.6667, 0.1667, 0.3608], ["N", 0.8333, 0.5, 0.3608], ["N", 0.0, 0.8333, 0.3608], ["N", 1.0, 0.3333, 0.3608], ["H", 0.3333, 1.0, 0.3391], ["H", 0.1667, 0.1667, 0.3391], ["H", 0.3333, 0.5, 0.3391], ["H", 0.5, 0.8333, 0.3391], ["H", 0.6667, 0.6667, 0.3391], ["H", 0.6667, 0.1667, 0.3391], ["H", 0.8333, 0.5, 0.3391], ["H", 0.0, 0.8333, 0.3391], ["H", 1.0, 0.3333, 0.3391], ["Ga", 0.0003, 0.5015, 0.0024], ["Ga", 0.1598, 0.8283, 0.9986], ["Ga", 0.9929, 0.9921, 0.9994], ["Ga", 0.1634, 0.3295, 0.9991], ["Ga", 0.3357, 0.6789, 0.9987], ["Ga", 0.3303, 0.1663, 0.0059], ["Ga", 0.4951, 0.501, 0.9968], ["Ga", 0.6641, 0.8297, 0.998], ["Ga", 0.5049, 0.0008, 0.0022], ["Ga", 0.6694, 0.341, 0.9996], ["Ga", 0.8301, 0.668, 0.0047], ["Ga", 0.8264, 0.1649, 0.9985], ["N", 0.1654, 0.6677, 0.0138], ["N", 0.3317, 0.9972, 0.0118], ["N", 0.1605, 0.1602, 0.0138], ["N", 0.3298, 0.5045, 0.0113], ["N", 0.5031, 0.8351, 0.0149], ["N", 0.4982, 0.3342, 0.013], ["N", 0.6602, 0.6625, 0.0135], ["N", 0.8293, 0.9996, 0.0123], ["N", 0.6651, 0.1731, 0.0136], ["N", 0.8339, 0.5014, 0.0157], ["N", 0.9993, 0.8323, 0.016], ["N", 0.9958, 0.3301, 0.0122], ["Ga", 0.1671, 0.6672, 0.055], ["Ga", 0.3327, 0.9979, 0.0552], ["Ga", 0.164, 0.1654, 0.0556], ["Ga", 0.3335, 0.5015, 0.0536], ["Ga", 0.5007, 0.8325, 0.0553], ["Ga", 0.5018, 0.3355, 0.0551], ["Ga", 0.6648, 0.6663, 0.0549], ["Ga", 0.8321, 0.9993, 0.0541], ["Ga", 0.6673, 0.1682, 0.055], ["Ga", 0.8336, 0.5, 0.0562], ["Ga", 0.0007, 0.8338, 0.056], ["Ga", 0.9991, 0.3322, 0.0545], ["N", 0.0, 0.5, 0.0686], ["N", 0.1667, 0.8333, 0.0686], ["N", 0.0, 0.0, 0.0686], ["N", 0.1667, 0.3333, 0.0686], ["N", 0.3333, 0.6667, 0.0686], ["N", 0.3333, 0.1667, 0.0686], ["N", 0.5, 0.5, 0.0686], ["N", 0.6667, 0.8333, 0.0686], ["N", 0.5, 0.0, 0.0686], ["N", 0.6667, 0.3333, 0.0686], ["N", 0.8333, 0.6667, 0.0686], ["N", 0.8333, 0.1667, 0.0686], ["Ga", 0.0, 0.5, 0.11], ["Ga", 0.1667, 0.8333, 0.11], ["Ga", 0.0, 0.0, 0.11], ["Ga", 0.1667, 0.3333, 0.11], ["Ga", 0.3333, 0.6667, 0.11], ["Ga", 0.3333, 0.1667, 0.11], ["Ga", 0.5, 0.5, 0.11], ["Ga", 0.6667, 0.8333, 0.11], ["Ga", 0.5, 0.0, 0.11], ["Ga", 0.6667, 0.3333, 0.11], ["Ga", 0.8333, 0.6667, 0.11], ["Ga", 0.8333, 0.1667, 0.11], ["N", 0.1667, 0.6667, 0.1236], ["N", 0.3333, 1.0, 0.1236], ["N", 0.1667, 0.1667, 0.1236], ["N", 0.3333, 0.5, 0.1236], ["N", 0.5, 0.8333, 0.1236], ["N", 0.5, 0.3333, 0.1236], ["N", 0.6667, 0.6667, 0.1236], ["N", 0.8333, 1.0, 0.1236], ["N", 0.6667, 0.1667, 0.1236], ["N", 0.8333, 0.5, 0.1236], ["N", 0.0, 0.8333, 0.1236], ["N", 1.0, 0.3333, 0.1236], ["Ga", 0.1667, 0.6667, 0.1651], ["Ga", 0.3333, 1.0, 0.1651], ["Ga", 0.1667, 0.1667, 0.1651], ["Ga", 0.3333, 0.5, 0.1651], ["Ga", 0.5, 0.8333, 0.1651], ["Ga", 0.5, 0.3333, 0.1651], ["Ga", 0.6667, 0.6667, 0.1651], ["Ga", 0.8333, 1.0, 0.1651], ["Ga", 0.6667, 0.1667, 0.1651], ["Ga", 0.8333, 0.5, 0.1651], ["Ga", 0.0, 0.8333, 0.1651], ["Ga", 1.0, 0.3333, 0.1651], ["N", 0.0, 0.5, 0.1786], ["N", 0.1667, 0.8333, 0.1786], ["N", 0.0, 0.0, 0.1786], ["N", 0.1667, 0.3333, 0.1786], ["N", 0.3333, 0.6667, 0.1786], ["N", 0.3333, 0.1667, 0.1786], ["N", 0.5, 0.5, 0.1786], ["N", 0.6667, 0.8333, 0.1786], ["N", 0.5, 0.0, 0.1786], ["N", 0.6667, 0.3333, 0.1786], ["N", 0.8333, 0.6667, 0.1786], ["N", 0.8333, 0.1667, 0.1786], ["Ga", 0.0, 0.5, 0.2201], ["Ga", 0.1667, 0.8333, 0.2201], ["Ga", 0.0, 0.0, 0.2201], ["Ga", 0.1667, 0.3333, 0.2201], ["Ga", 0.3333, 0.6667, 0.2201], ["Ga", 0.3333, 0.1667, 0.2201], ["Ga", 0.5, 0.5, 0.2201], ["Ga", 0.6667, 0.8333, 0.2201], ["Ga", 0.5, 0.0, 0.2201], ["Ga", 0.6667, 0.3333, 0.2201], ["Ga", 0.8333, 0.6667, 0.2201], ["Ga", 0.8333, 0.1667, 0.2201], ["N", 0.1667, 0.6667, 0.2336], ["N", 0.3333, 1.0, 0.2336], ["N", 0.1667, 0.1667, 0.2336], ["N", 0.3333, 0.5, 0.2336], ["N", 0.5, 0.8333, 0.2336], ["N", 0.5, 0.3333, 0.2336], ["N", 0.6667, 0.6667, 0.2336], ["N", 0.8333, 1.0, 0.2336], ["N", 0.6667, 0.1667, 0.2336], ["N", 0.8333, 0.5, 0.2336], ["N", 0.0, 0.8333, 0.2336], ["N", 1.0, 0.3333, 0.2336], ["H", 0.3333, 1.0, 0.2553], ["H", 0.1667, 0.1667, 0.2553], ["H", 0.3333, 0.5, 0.2553], ["H", 0.5, 0.8333, 0.2553], ["H", 0.6667, 0.6667, 0.2553], ["H", 0.6667, 0.1667, 0.2553], ["H", 0.8333, 0.5, 0.2553], ["H", 0.0, 0.8333, 0.2553], ["H", 1.0, 0.3333, 0.2553], ["O", 0.4859, 0.3874, 0.9131], ["O", 0.0079, 0.0359, 0.6324], ["Ga", 0.7582, 0.6926, 0.8287], ["O", 0.1822, 0.8289, 0.6986], ["O", 0.3104, 0.7282, 0.7186], ["O", 0.3478, 0.1468, 0.6308], ["B", 0.5967, 0.8038, 0.7356], ["B", 0.0123, 0.1594, 0.6355], ["B", 0.0306, 0.1427, 0.8893], ["O", 0.2681, 0.2084, 0.7968], ["O", 0.3307, 0.4471, 0.7241], ["O", 0.2479, 0.7776, 0.8488], ["O", 0.1881, 0.9701, 0.7559], ["B", 0.4287, 0.4216, 0.7361], ["Ga", 0.5521, 0.6975, 0.8752], ["O", 0.1304, 0.4628, 0.949], ["O", 0.142, 0.0156, 0.6969], ["B", 0.3526, 0.7336, 0.8449], ["O", 0.5303, 0.9865, 0.9625], ["B", 0.5632, 0.3758, 0.8181], ["O", 0.1437, 0.2109, 0.7169], ["O", 0.9627, 0.4633, 0.9153], ["B", 0.3969, 0.6907, 0.66], ["O", 0.1023, 0.5632, 0.6741], ["O", 0.7014, 0.8127, 0.8181], ["B", 0.3247, 0.1825, 0.8195], ["O", 0.4204, 0.1082, 0.7671], ["O", 0.2397, 0.3301, 0.8522], ["B", 0.841, 0.5284, 0.9599], ["O", 0.0759, 0.8856, 0.8699], ["B", 0.9201, 0.3916, 0.8019], ["O", 0.7033, 0.786, 0.7452], ["O", 0.5622, 0.3331, 0.6767], ["O", 0.8387, 0.9588, 0.7796], ["Ga", 0.9477, 0.3376, 0.8879], ["O", 0.9069, 0.7911, 0.9056], ["B", 0.7299, 0.6195, 0.6503], ["O", 0.9132, 0.72, 0.8088], ["B", 0.9814, 0.5178, 0.6588], ["O", 0.3118, 0.4383, 0.9265], ["B", 0.372, 0.0564, 0.6448], ["O", 0.3917, 0.0403, 0.8835], ["B", 0.9763, 0.8114, 0.9599], ["O", 0.8242, 0.7109, 0.6323], ["B", 0.8253, 0.5787, 0.6912], ["O", 0.8733, 0.1479, 0.6355], ["B", 0.0573, 0.8602, 0.7506], ["O", 0.6028, 0.8558, 0.7093], ["O", 0.0372, 0.0348, 0.9018], ["B", 0.7622, 0.9348, 0.8041], ["B", 0.6684, 0.0395, 0.9483], ["O", 0.4856, 0.7767, 0.7527], ["O", 0.6634, 0.505, 0.8208], ["O", 0.3249, 0.7594, 0.9647], ["O", 0.7187, 0.4119, 0.9628], ["O", 0.1258, 0.395, 0.6987], ["B", 0.6197, 0.8087, 0.9345], ["O", 0.7637, 0.2101, 0.8845], ["Ga", 0.2525, 0.944, 0.8593], ["B", 0.0108, 0.9084, 0.8914], ["B", 0.3745, 0.79, 0.7438], ["O", 0.7804, 0.1457, 0.9608], ["B", 0.1054, 0.2428, 0.8426], ["O", 0.5788, 0.7147, 0.9131], ["O", 0.1693, 0.282, 0.9626], ["O", 0.7393, 0.7176, 0.8678], ["B", 0.4303, 0.4328, 0.9339], ["O", 0.857, 0.6632, 0.9628], ["Ga", 0.1166, 0.5873, 0.8377], ["B", 0.0962, 0.3305, 0.7925], ["B", 0.2982, 0.3153, 0.7786], ["O", 0.6079, 0.4979, 0.6386], ["B", 0.3793, 0.4009, 0.8499], ["B", 0.3166, 0.8204, 0.6408], ["B", 0.2017, 0.3534, 0.7141], ["O", 0.1232, 0.2887, 0.6328], ["O", 0.2048, 0.3596, 0.775], ["O", 0.4713, 0.7907, 0.8599], ["B", 0.2139, 0.151, 0.7056], ["O", 0.6406, 0.2996, 0.6329], ["O", 0.7455, 0.9734, 0.6709], ["B", 0.8991, 0.6053, 0.7961], ["O", 0.3376, 0.0253, 0.6724], ["B", 0.2709, 0.7779, 0.6963], ["B", 0.5301, 0.1607, 0.7854], ["B", 0.7898, 0.6879, 0.8932], ["B", 0.3132, 0.9772, 0.7608], ["O", 0.4195, 0.3768, 0.7634], ["B", 0.4446, 0.0211, 0.9072], ["O", 0.4312, 0.3188, 0.8338], ["O", 0.6627, 0.947, 0.6234], ["O", 0.9683, 0.4699, 0.6323], ["O", 0.2929, 0.6185, 0.8279], ["B", 0.4863, 0.3343, 0.6991], ["O", 0.1079, 0.8341, 0.9616], ["O", 0.8017, 0.2831, 0.8107], ["O", 0.356, 0.2225, 0.7035], ["O", 0.5414, 0.749, 0.6638], ["O", 0.9346, 0.9056, 0.9646], ["O", 0.5609, 0.2773, 0.8008], ["B", 0.6014, 0.3714, 0.6495], ["O", 0.8377, 0.5481, 0.77], ["O", 0.0225, 0.4296, 0.8556], ["B", 0.4045, 0.8734, 0.9493], ["O", 0.4727, 0.5216, 0.86], ["O", 0.8709, 0.5186, 0.6717], ["B", 0.0244, 0.4802, 0.9399], ["O", 0.5373, 0.4366, 0.7193], ["O", 0.4298, 0.9746, 0.6331], ["O", 0.9469, 0.881, 0.7472], ["O", 0.7588, 0.0491, 0.8148], ["O", 0.747, 0.6317, 0.6795], ["O", 0.6064, 0.0958, 0.7887], ["O", 0.958, 0.5318, 0.81], ["O", 0.3591, 0.7198, 0.6305], ["O", 0.6707, 0.9496, 0.9289], ["B", 0.2187, 0.9576, 0.6879], ["O", 0.5739, 0.1249, 0.9161], ["B", 0.7577, 0.0152, 0.6438], ["B", 0.6151, 0.4268, 0.9032], ["O", 0.017, 0.3882, 0.7846], ["O", 0.8407, 0.5724, 0.7197], ["B", 0.6626, 0.2253, 0.896], ["O", 0.9692, 0.5264, 0.9626], ["O", 0.3723, 0.8997, 0.9234], ["O", 0.724, 0.5622, 0.9058], ["O", 0.3441, 0.794, 0.6711], ["O", 0.0629, 0.2514, 0.8161], ["O", 0.0355, 0.7277, 0.7487], ["B", 0.1815, 0.5029, 0.6799], ["B", 0.7252, 0.1414, 0.8048], ["O", 0.2956, 0.0598, 0.8286], ["O", 0.6453, 0.3369, 0.8896], ["O", 0.3132, 0.5546, 0.6696], ["O", 0.1883, 0.8022, 0.6327], ["B", 0.198, 0.3863, 0.9437], ["O", 0.0147, 0.1393, 0.8597], ["O", 0.6046, 0.7651, 0.9623], ["B", 0.902, 0.6155, 0.7452], ["B", 0.6291, 0.8547, 0.6812], ["B", 0.8295, 0.874, 0.7577], ["O", 0.3334, 0.8652, 0.7597], ["O", 0.4829, 0.4551, 0.9603], ["O", 0.0329, 0.2473, 0.9041]]}, "structure_after_r2scan": {"lattice_angstrom": [[9.567, 5.524, 0.0], [-9.567, 5.524, 0.0], [0.0, 0.0, 47.203]], "sites_fractional": [["Ga", 0.9929, 0.5014, 0.5961], ["Ga", 0.1717, 0.83, 0.5957], ["Ga", 0.0065, 0.0009, 0.5945], ["Ga", 0.1667, 0.3314, 0.595], ["Ga", 0.3354, 0.6676, 0.5929], ["Ga", 0.3349, 0.1617, 0.593], ["Ga", 0.5119, 0.5013, 0.5939], ["Ga", 0.6688, 0.845, 0.5925], ["Ga", 0.501, 0.9974, 0.5949], ["Ga", 0.6687, 0.3332, 0.5947], ["Ga", 0.8353, 0.6719, 0.595], ["Ga", 0.8344, 0.1624, 0.594], ["N", 0.1643, 0.6601, 0.581], ["N", 0.3346, 0.9957, 0.5797], ["N", 0.1718, 0.1686, 0.5803], ["N", 0.3389, 0.4989, 0.5837], ["N", 0.4982, 0.8335, 0.5789], ["N", 0.5014, 0.3333, 0.5807], ["N", 0.6669, 0.6735, 0.5813], ["N", 0.8425, 0.0026, 0.5792], ["N", 0.6685, 0.1653, 0.5819], ["N", 0.8284, 0.5026, 0.5804], ["N", 0.0066, 0.8343, 0.5821], ["N", 0.9989, 0.3358, 0.5819], ["Ga", 0.1654, 0.6657, 0.5398], ["Ga", 0.3331, 0.9987, 0.5393], ["Ga", 0.1671, 0.1666, 0.5394], ["Ga", 0.3339, 0.4995, 0.54], ["Ga", 0.4997, 0.8342, 0.5386], ["Ga", 0.5001, 0.333, 0.5393], ["Ga", 0.667, 0.6679, 0.5394], ["Ga", 0.8352, 0.0008, 0.5387], ["Ga", 0.6666, 0.1661, 0.5399], ["Ga", 0.8328, 0.5004, 0.5396], ["Ga", 0.0016, 0.8339, 0.5401], ["Ga", 0.9996, 0.3343, 0.5401], ["N", 0.0, 0.5, 0.5258], ["N", 0.1667, 0.8333, 0.5258], ["N", 0.0, 0.0, 0.5258], ["N", 0.1667, 0.3333, 0.5258], ["N", 0.3333, 0.6667, 0.5258], ["N", 0.3333, 0.1667, 0.5258], ["N", 0.5, 0.5, 0.5258], ["N", 0.6667, 0.8333, 0.5258], ["N", 0.5, 0.0, 0.5258], ["N", 0.6667, 0.3333, 0.5258], ["N", 0.8333, 0.6667, 0.5258], ["N", 0.8333, 0.1667, 0.5258], ["Ga", 0.0, 0.5, 0.4844], ["Ga", 0.1667, 0.8333, 0.4844], ["Ga", 0.0, 0.0, 0.4844], ["Ga", 0.1667, 0.3333, 0.4844], ["Ga", 0.3333, 0.6667, 0.4844], ["Ga", 0.3333, 0.1667, 0.4844], ["Ga", 0.5, 0.5, 0.4844], ["Ga", 0.6667, 0.8333, 0.4844], ["Ga", 0.5, 0.0, 0.4844], ["Ga", 0.6667, 0.3333, 0.4844], ["Ga", 0.8333, 0.6667, 0.4844], ["Ga", 0.8333, 0.1667, 0.4844], ["N", 0.1667, 0.6667, 0.4708], ["N", 0.3333, 1.0, 0.4708], ["N", 0.1667, 0.1667, 0.4708], ["N", 0.3333, 0.5, 0.4708], ["N", 0.5, 0.8333, 0.4708], ["N", 0.5, 0.3333, 0.4708], ["N", 0.6667, 0.6667, 0.4708], ["N", 0.8333, 1.0, 0.4708], ["N", 0.6667, 0.1667, 0.4708], ["N", 0.8333, 0.5, 0.4708], ["N", 0.0, 0.8333, 0.4708], ["N", 1.0, 0.3333, 0.4708], ["Ga", 0.1667, 0.6667, 0.4293], ["Ga", 0.3333, 1.0, 0.4293], ["Ga", 0.1667, 0.1667, 0.4293], ["Ga", 0.3333, 0.5, 0.4293], ["Ga", 0.5, 0.8333, 0.4293], ["Ga", 0.5, 0.3333, 0.4293], ["Ga", 0.6667, 0.6667, 0.4293], ["Ga", 0.8333, 1.0, 0.4293], ["Ga", 0.6667, 0.1667, 0.4293], ["Ga", 0.8333, 0.5, 0.4293], ["Ga", 0.0, 0.8333, 0.4293], ["Ga", 1.0, 0.3333, 0.4293], ["N", 0.0, 0.5, 0.4158], ["N", 0.1667, 0.8333, 0.4158], ["N", 0.0, 0.0, 0.4158], ["N", 0.1667, 0.3333, 0.4158], ["N", 0.3333, 0.6667, 0.4158], ["N", 0.3333, 0.1667, 0.4158], ["N", 0.5, 0.5, 0.4158], ["N", 0.6667, 0.8333, 0.4158], ["N", 0.5, 0.0, 0.4158], ["N", 0.6667, 0.3333, 0.4158], ["N", 0.8333, 0.6667, 0.4158], ["N", 0.8333, 0.1667, 0.4158], ["Ga", 0.0, 0.5, 0.3743], ["Ga", 0.1667, 0.8333, 0.3743], ["Ga", 0.0, 0.0, 0.3743], ["Ga", 0.1667, 0.3333, 0.3743], ["Ga", 0.3333, 0.6667, 0.3743], ["Ga", 0.3333, 0.1667, 0.3743], ["Ga", 0.5, 0.5, 0.3743], ["Ga", 0.6667, 0.8333, 0.3743], ["Ga", 0.5, 0.0, 0.3743], ["Ga", 0.6667, 0.3333, 0.3743], ["Ga", 0.8333, 0.6667, 0.3743], ["Ga", 0.8333, 0.1667, 0.3743], ["N", 0.1667, 0.6667, 0.3608], ["N", 0.3333, 1.0, 0.3608], ["N", 0.1667, 0.1667, 0.3608], ["N", 0.3333, 0.5, 0.3608], ["N", 0.5, 0.8333, 0.3608], ["N", 0.5, 0.3333, 0.3608], ["N", 0.6667, 0.6667, 0.3608], ["N", 0.8333, 1.0, 0.3608], ["N", 0.6667, 0.1667, 0.3608], ["N", 0.8333, 0.5, 0.3608], ["N", 0.0, 0.8333, 0.3608], ["N", 1.0, 0.3333, 0.3608], ["H", 0.3333, 1.0, 0.3391], ["H", 0.1667, 0.1667, 0.3391], ["H", 0.3333, 0.5, 0.3391], ["H", 0.5, 0.8333, 0.3391], ["H", 0.6667, 0.6667, 0.3391], ["H", 0.6667, 0.1667, 0.3391], ["H", 0.8333, 0.5, 0.3391], ["H", 0.0, 0.8333, 0.3391], ["H", 1.0, 0.3333, 0.3391], ["Ga", 0.0027, 0.5006, 0.0028], ["Ga", 0.1615, 0.8299, 0.999], ["Ga", 0.9945, 0.9943, 0.9993], ["Ga", 0.1645, 0.3293, 0.9965], ["Ga", 0.3349, 0.676, 0.9985], ["Ga", 0.3309, 0.1685, 0.0051], ["Ga", 0.4966, 0.5015, 0.997], ["Ga", 0.6637, 0.8293, 0.9988], ["Ga", 0.5048, 0.0002, 0.0026], ["Ga", 0.6716, 0.3415, 0.9992], ["Ga", 0.832, 0.6685, 0.0044], ["Ga", 0.8252, 0.1631, 0.997], ["N", 0.1667, 0.6684, 0.0141], ["N", 0.3324, 0.9987, 0.0121], ["N", 0.1615, 0.1615, 0.0139], ["N", 0.3298, 0.5027, 0.011], ["N", 0.5016, 0.8334, 0.0151], ["N", 0.5008, 0.3345, 0.0131], ["N", 0.6623, 0.6623, 0.0137], ["N", 0.8296, 0.9997, 0.0123], ["N", 0.6658, 0.1728, 0.0135], ["N", 0.8359, 0.502, 0.0156], ["N", 0.0001, 0.833, 0.016], ["N", 0.9963, 0.3281, 0.0116], ["Ga", 0.1674, 0.6675, 0.055], ["Ga", 0.3327, 0.9984, 0.055], ["Ga", 0.1643, 0.1658, 0.0552], ["Ga", 0.3327, 0.5007, 0.0533], ["Ga", 0.5002, 0.8322, 0.0554], ["Ga", 0.5019, 0.3352, 0.0549], ["Ga", 0.6651, 0.6661, 0.0549], ["Ga", 0.8323, 0.9998, 0.0539], ["Ga", 0.6677, 0.1684, 0.0547], ["Ga", 0.8337, 0.5001, 0.056], ["Ga", 0.0006, 0.8339, 0.0559], ["Ga", 0.9993, 0.3313, 0.0539], ["N", 0.0, 0.5, 0.0686], ["N", 0.1667, 0.8333, 0.0686], ["N", 0.0, 0.0, 0.0686], ["N", 0.1667, 0.3333, 0.0686], ["N", 0.3333, 0.6667, 0.0686], ["N", 0.3333, 0.1667, 0.0686], ["N", 0.5, 0.5, 0.0686], ["N", 0.6667, 0.8333, 0.0686], ["N", 0.5, 0.0, 0.0686], ["N", 0.6667, 0.3333, 0.0686], ["N", 0.8333, 0.6667, 0.0686], ["N", 0.8333, 0.1667, 0.0686], ["Ga", 0.0, 0.5, 0.11], ["Ga", 0.1667, 0.8333, 0.11], ["Ga", 0.0, 0.0, 0.11], ["Ga", 0.1667, 0.3333, 0.11], ["Ga", 0.3333, 0.6667, 0.11], ["Ga", 0.3333, 0.1667, 0.11], ["Ga", 0.5, 0.5, 0.11], ["Ga", 0.6667, 0.8333, 0.11], ["Ga", 0.5, 0.0, 0.11], ["Ga", 0.6667, 0.3333, 0.11], ["Ga", 0.8333, 0.6667, 0.11], ["Ga", 0.8333, 0.1667, 0.11], ["N", 0.1667, 0.6667, 0.1236], ["N", 0.3333, 1.0, 0.1236], ["N", 0.1667, 0.1667, 0.1236], ["N", 0.3333, 0.5, 0.1236], ["N", 0.5, 0.8333, 0.1236], ["N", 0.5, 0.3333, 0.1236], ["N", 0.6667, 0.6667, 0.1236], ["N", 0.8333, 1.0, 0.1236], ["N", 0.6667, 0.1667, 0.1236], ["N", 0.8333, 0.5, 0.1236], ["N", 0.0, 0.8333, 0.1236], ["N", 1.0, 0.3333, 0.1236], ["Ga", 0.1667, 0.6667, 0.1651], ["Ga", 0.3333, 1.0, 0.1651], ["Ga", 0.1667, 0.1667, 0.1651], ["Ga", 0.3333, 0.5, 0.1651], ["Ga", 0.5, 0.8333, 0.1651], ["Ga", 0.5, 0.3333, 0.1651], ["Ga", 0.6667, 0.6667, 0.1651], ["Ga", 0.8333, 1.0, 0.1651], ["Ga", 0.6667, 0.1667, 0.1651], ["Ga", 0.8333, 0.5, 0.1651], ["Ga", 0.0, 0.8333, 0.1651], ["Ga", 1.0, 0.3333, 0.1651], ["N", 0.0, 0.5, 0.1786], ["N", 0.1667, 0.8333, 0.1786], ["N", 0.0, 0.0, 0.1786], ["N", 0.1667, 0.3333, 0.1786], ["N", 0.3333, 0.6667, 0.1786], ["N", 0.3333, 0.1667, 0.1786], ["N", 0.5, 0.5, 0.1786], ["N", 0.6667, 0.8333, 0.1786], ["N", 0.5, 0.0, 0.1786], ["N", 0.6667, 0.3333, 0.1786], ["N", 0.8333, 0.6667, 0.1786], ["N", 0.8333, 0.1667, 0.1786], ["Ga", 0.0, 0.5, 0.2201], ["Ga", 0.1667, 0.8333, 0.2201], ["Ga", 0.0, 0.0, 0.2201], ["Ga", 0.1667, 0.3333, 0.2201], ["Ga", 0.3333, 0.6667, 0.2201], ["Ga", 0.3333, 0.1667, 0.2201], ["Ga", 0.5, 0.5, 0.2201], ["Ga", 0.6667, 0.8333, 0.2201], ["Ga", 0.5, 0.0, 0.2201], ["Ga", 0.6667, 0.3333, 0.2201], ["Ga", 0.8333, 0.6667, 0.2201], ["Ga", 0.8333, 0.1667, 0.2201], ["N", 0.1667, 0.6667, 0.2336], ["N", 0.3333, 1.0, 0.2336], ["N", 0.1667, 0.1667, 0.2336], ["N", 0.3333, 0.5, 0.2336], ["N", 0.5, 0.8333, 0.2336], ["N", 0.5, 0.3333, 0.2336], ["N", 0.6667, 0.6667, 0.2336], ["N", 0.8333, 1.0, 0.2336], ["N", 0.6667, 0.1667, 0.2336], ["N", 0.8333, 0.5, 0.2336], ["N", 0.0, 0.8333, 0.2336], ["N", 1.0, 0.3333, 0.2336], ["H", 0.3333, 1.0, 0.2553], ["H", 0.1667, 0.1667, 0.2553], ["H", 0.3333, 0.5, 0.2553], ["H", 0.5, 0.8333, 0.2553], ["H", 0.6667, 0.6667, 0.2553], ["H", 0.6667, 0.1667, 0.2553], ["H", 0.8333, 0.5, 0.2553], ["H", 0.0, 0.8333, 0.2553], ["H", 1.0, 0.3333, 0.2553], ["O", 0.5121, 0.4034, 0.9135], ["O", 0.0081, 0.0411, 0.6325], ["Ga", 0.7698, 0.7032, 0.8307], ["O", 0.2212, 0.8485, 0.7037], ["O", 0.365, 0.7585, 0.7199], ["O", 0.344, 0.1404, 0.6311], ["B", 0.6427, 0.8314, 0.7374], ["B", 0.0132, 0.1648, 0.6358], ["B", 0.0614, 0.1619, 0.8994], ["O", 0.2587, 0.1884, 0.8015], ["O", 0.2862, 0.4161, 0.7264], ["O", 0.2571, 0.7804, 0.8542], ["O", 0.2115, 0.9824, 0.7586], ["B", 0.3811, 0.3825, 0.737], ["Ga", 0.5628, 0.6986, 0.8775], ["O", 0.1388, 0.4523, 0.9524], ["O", 0.148, 0.011, 0.6968], ["B", 0.3632, 0.7394, 0.8488], ["O", 0.5214, 0.9778, 0.9635], ["B", 0.5704, 0.3891, 0.8174], ["O", 0.1072, 0.1937, 0.7096], ["O", 0.0189, 0.5035, 0.9153], ["B", 0.4079, 0.6917, 0.6599], ["O", 0.1159, 0.5438, 0.6578], ["O", 0.7111, 0.8225, 0.8213], ["B", 0.3354, 0.1824, 0.8228], ["O", 0.4472, 0.1181, 0.7654], ["O", 0.2489, 0.3219, 0.8562], ["B", 0.8542, 0.5317, 0.9598], ["O", 0.1092, 0.9158, 0.8758], ["B", 0.9148, 0.3862, 0.8121], ["O", 0.7603, 0.8356, 0.7479], ["O", 0.5513, 0.3395, 0.6755], ["O", 0.828, 0.999, 0.7859], ["Ga", 0.985, 0.3584, 0.8921], ["O", 0.9204, 0.8099, 0.9075], ["B", 0.7344, 0.6165, 0.6491], ["O", 0.9265, 0.7272, 0.812], ["B", 0.9876, 0.5341, 0.6571], ["O", 0.3186, 0.426, 0.9265], ["B", 0.378, 0.0586, 0.6455], ["O", 0.4335, 0.0561, 0.8854], ["B", 0.9815, 0.8137, 0.96], ["O", 0.8221, 0.7174, 0.6319], ["B", 0.84, 0.581, 0.694], ["O", 0.8743, 0.1532, 0.636], ["B", 0.0698, 0.8969, 0.7563], ["O", 0.6289, 0.8289, 0.709], ["O", 0.0705, 0.0544, 0.9102], ["B", 0.758, 0.9524, 0.8113], ["B", 0.6593, 0.0463, 0.9452], ["O", 0.5412, 0.8296, 0.7546], ["O", 0.6678, 0.519, 0.8207], ["O", 0.3194, 0.7476, 0.9639], ["O", 0.7335, 0.4129, 0.9625], ["O", 0.1141, 0.3988, 0.6942], ["B", 0.6225, 0.8047, 0.9362], ["O", 0.8065, 0.2198, 0.8958], ["Ga", 0.2794, 0.9551, 0.864], ["B", 0.0363, 0.9289, 0.8969], ["B", 0.4185, 0.8203, 0.7458], ["O", 0.7733, 0.1459, 0.9599], ["B", 0.1093, 0.2397, 0.8501], ["O", 0.5904, 0.7084, 0.9152], ["O", 0.1681, 0.2618, 0.9618], ["O", 0.7515, 0.7212, 0.87], ["B", 0.44, 0.4321, 0.9344], ["O", 0.8649, 0.664, 0.9629], ["Ga", 0.1289, 0.5925, 0.8407], ["B", 0.0668, 0.2892, 0.7991], ["B", 0.262, 0.2757, 0.781], ["O", 0.6086, 0.4996, 0.6367], ["B", 0.3876, 0.4026, 0.8518], ["B", 0.3257, 0.8242, 0.6414], ["B", 0.1706, 0.3389, 0.7106], ["O", 0.1239, 0.2942, 0.6329], ["O", 0.1513, 0.2959, 0.7774], ["O", 0.4821, 0.7946, 0.8636], ["B", 0.1883, 0.1499, 0.6968], ["O", 0.6342, 0.2973, 0.6327], ["O", 0.7529, 0.9743, 0.6711], ["B", 0.9147, 0.6131, 0.7994], ["O", 0.3557, 0.0365, 0.674], ["B", 0.3106, 0.8002, 0.6991], ["B", 0.5417, 0.1737, 0.7868], ["B", 0.808, 0.6995, 0.8951], ["B", 0.335, 0.9862, 0.7618], ["O", 0.3783, 0.344, 0.7644], ["B", 0.4665, 0.0193, 0.9095], ["O", 0.4407, 0.326, 0.834], ["O", 0.6677, 0.9507, 0.6234], ["O", 0.9259, 0.5116, 0.6315], ["O", 0.3048, 0.6298, 0.8302], ["B", 0.4486, 0.3265, 0.6932], ["O", 0.1135, 0.8378, 0.9617], ["O", 0.79, 0.2886, 0.8218], ["O", 0.3127, 0.247, 0.6851], ["O", 0.5526, 0.7487, 0.6627], ["O", 0.9368, 0.905, 0.9648], ["O", 0.57, 0.2985, 0.7982], ["B", 0.5923, 0.3699, 0.6483], ["O", 0.8699, 0.5647, 0.7725], ["O", 0.0407, 0.4265, 0.8571], ["B", 0.4022, 0.8656, 0.9501], ["O", 0.477, 0.5269, 0.8605], ["O", 0.9332, 0.5485, 0.6823], ["B", 0.0545, 0.4964, 0.9418], ["O", 0.4815, 0.3836, 0.7197], ["O", 0.4371, 0.9781, 0.6339], ["O", 0.9933, 0.9554, 0.7651], ["O", 0.7422, 0.0513, 0.8262], ["O", 0.7556, 0.6113, 0.6775], ["O", 0.605, 0.1032, 0.7966], ["O", 0.9621, 0.5335, 0.816], ["O", 0.368, 0.724, 0.6307], ["O", 0.6646, 0.9412, 0.9295], ["B", 0.239, 0.9661, 0.6903], ["O", 0.5986, 0.1157, 0.9219], ["B", 0.761, 0.0184, 0.6441], ["B", 0.6436, 0.4362, 0.907], ["O", 0.9992, 0.3628, 0.7949], ["O", 0.8259, 0.5752, 0.723], ["B", 0.6992, 0.2317, 0.9043], ["O", 0.9836, 0.5321, 0.963], ["O", 0.3805, 0.8954, 0.9231], ["O", 0.7554, 0.5713, 0.9067], ["O", 0.3544, 0.794, 0.6718], ["O", 0.0545, 0.2229, 0.8238], ["O", 0.0141, 0.7662, 0.7459], ["B", 0.185, 0.4974, 0.674], ["B", 0.7145, 0.147, 0.8151], ["O", 0.3273, 0.0687, 0.8329], ["O", 0.6754, 0.3372, 0.8983], ["O", 0.3261, 0.5557, 0.6699], ["O", 0.1977, 0.8089, 0.6338], ["B", 0.1852, 0.3562, 0.9398], ["O", 0.0226, 0.1589, 0.8713], ["O", 0.6039, 0.7598, 0.9637], ["B", 0.9005, 0.6356, 0.7469], ["B", 0.6439, 0.8481, 0.6809], ["B", 0.8588, 0.9264, 0.7665], ["O", 0.3504, 0.8707, 0.7616], ["O", 0.4895, 0.4477, 0.9612], ["O", 0.0794, 0.2781, 0.9142]]}, "definitions": "The barrier for holes is the channel's valence edge less the insulator's, and that for electrons is the insulator's conduction edge less the channel's. By our own rule, the glass's valence edge passes over one filled level for every 20 anions, which in oxides usually puts it 0.2 to 0.7 eV under the highest, and with nitrogen can put it further. Its conduction edge passes over up to as many empty levels that are spread over fewer than ten atoms.", "run_times": ["r²SCAN and HSE06 on the channel's crystal (4 atoms): 11 s on 16 vCPUs (Intel Xeon).", "melt, quench and vibrations of the glass with PET-MAD, 6 runs (130 atoms): 2,469 to 3,295 s each on 4 vCPUs (AMD EPYC).", "r²SCAN relaxation of the glass in the DFT code, 6 runs (130 atoms): 175 to 1,091 s each on 16 vCPUs (AMD EPYC, Intel Xeon).", "levels of the glass in the DFT code, once with HSE06 and twice with dielectric-dependent PBE0, 6 runs (130 atoms): 273 to 951 s each on 16 vCPUs (AMD EPYC, Intel Xeon).", "melt and quench of the insulator on the channel with PET-MAD, 10 runs (312 atoms): 1,441 to 2,166 s each on 16 vCPUs (AMD EPYC).", "r²SCAN relaxation of the stack in the DFT code, 10 runs (402 atoms): 450 to 1,571 s each on 16 vCPUs (AMD EPYC, Intel Xeon)."]}